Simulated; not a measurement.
{"formula": "Zr4.333Nb1.667Ni16Ge7", "space_group": "Fm-3m", "property": "random alloy", "of": {"alloy": "(Zr1-xNbx)6Ni16Ge7", "x": 0.278}, "method": {"name": "r²SCAN on a special quasirandom cell of 87 atoms, at 0 K and without the entropy of mixing", "program": "The DFT code, and icet 4.0 for the arrangement", "known_error": "We have no test on such alloys, and in our tests on eight alloys of two metals, the mixing energy missed the measured or fitted one by 17 meV per atom on average, and by 48 in Cu–Au."}, "notes": ["In our tests two codes' mixing energies differed by up to 1.3 meV per atom, which here would be 0.03 eV in the interaction parameter.", "Neither end member was found to have moments, and the cell was calculated without spin.", "The distances are means over each shared site's 12 nearest atoms."], "structure": {"cell": {"a": 11.508}, "sites": [[{"Zr": 0.722, "Nb": 0.278}, "24e", 0.2933, 0, 0], ["Ni", "32f", 0.1181, 0.1181, 0.1181], ["Ni", "32f", 0.3312, 0.3312, 0.3312], ["Ge", "4a", 0, 0, 0], ["Ge", "24d", 0, 0.25, 0.25]], "relaxed_in": "r²SCAN", "starting_structure": "one between the relaxed Zr6Ni16Ge7 and Nb6Ni16Ge7, both begun in the structure of Zr6Ni16Ge7, which is a calculated one from the Materials Project"}, "values": {"mixing_energy_meV_per_atom": -1.1, "interaction_parameter_eV_per_shared_site": -0.027, "formation_energy_eV_per_atom": -0.544, "density_g_per_cm3": 8.71, "volume_Å3_per_atom": 13.14, "volume_above_vegards_law_percent": 0.0, "mean_nearest_neighbour_distances_Å": {"Zr–Ni": 2.79, "Zr–Ge": 2.93, "Nb–Ni": 2.76, "Nb–Ge": 2.9}}, "ground_state": {"method": "r²SCAN", "program": "dft", "energy_above_hull_meV_per_atom": 0}, "notes_on_the_results": {"notes": ["The mixing energy takes the end members on the cell's own k-points, and would be −1.3 meV per atom with them on their usual meshes. In our tests on small cells of metals, the k-points left errors of up to 4 meV per atom in the mixing energy.", "The structure is the supercell's average, in Zr6Ni16Ge7's symmetry, and the atoms lie up to 0.06 Å from its sites. A learned potential took the relaxation's first steps, and DFT finished it.", "The formation energy is relative to bcc Nb, ω-Zr (lower in r²SCAN than its usual form), ferromagnetic fcc Ni and diamond Ge."]}, "run_times": {"this_property": ["r²SCAN single point, 4 runs (29 atoms): from 17 s (108 k-points, light settings) to 40 s (6×6×6 k-mesh) on 4 vCPUs (AMD EPYC), summing to 1.7 min.", "r²SCAN single point, 11 runs (spin-polarised, light settings): from 12 s (29 atoms, 5×5×5 k-mesh) to 66 s (58 atoms, 54 k-points) on 16 vCPUs (AMD EPYC), summing to 4.8 min.", "r²SCAN relaxation (29 atoms, 5×5×5 k-mesh, 5 steps): 12 s on 16 vCPUs (AMD EPYC).", "r²SCAN single point with band energies (29 atoms, 5×5×5 k-mesh, bands at 29 k-points): 16 s on 16 vCPUs (AMD EPYC).", "The learned potential PET-OMat, first guess at the structure, which DFT may not use (29 atoms): 9 s on 4 vCPUs (AMD EPYC).", "r²SCAN single point, 4 runs (29 atoms): from 15 s (5×5×5 k-mesh, light settings) to 34 s (3×3×3 k-mesh, spin-polarised) on 4 vCPUs (AMD EPYC), summing to 96 s.", "r²SCAN single point, 11 runs: from 12 s (29 atoms, 5×5×5 k-mesh, spin-polarised, light settings) to 7.2 min (87 atoms, 96 k-points) on 16 vCPUs (AMD EPYC), summing to 15 min.", "r²SCAN relaxation, 2 runs: 19 s (29 atoms, 5×5×5 k-mesh, 6 steps) and 5.1 min (87 atoms, 50 k-points, 4 steps) on 16 vCPUs (AMD EPYC).", "r²SCAN single point with band energies (29 atoms, 5×5×5 k-mesh, bands at 29 k-points): 14 s on 16 vCPUs (AMD EPYC).", "The learned potential PET-MAD, relaxations of the shaken end members, with the choice of their supercell (87 atoms): 64 s on 4 vCPUs (AMD EPYC).", "icet and the learned potential PET-MAD, search for a special quasirandom structure, and its relaxation to start DFT from (87 atoms): 46 s on 4 vCPUs (AMD EPYC).", "Together these used 7.4 vCPU-hours.", "Its runs, timed or not, include those on its pure end members."]}}